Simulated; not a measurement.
{"formula": "Tl2SnAs2S6", "space_group": "P-3", "property": "surface energy and band edges", "of": {"face": "(1 0 -1 1)", "termination": "S, with Tl at 0.67 Å beneath it as cut"}, "method": {"name": "r²SCAN+rVV10 on a slab, with HSE06 for the band edges that are marked so", "program": "dft", "known_error": "In our tests on ten faces, ionisation energies were on average 0.4 eV off in HSE06 and 0.8 in r²SCAN, and up to 1.1 and 1.7 too low (MgO), and seven faces' affinities 0.3 and 0.4 eV off on average, and up to 0.9 and 1.2; the surface energy is untested."}, "notes": ["The band edges are the crystal's own, and leave out the face's states in the gap.", "The cut breaks 3.3 Sn–S (2.57 Å), 3.3 Tl–As (3.28 Å) and 3.3 Tl–S (3.21 Å) bonds per nm², besides 3.3 Tl–S (3.81 Å) contacts, for the two new faces together.", "The slab is bare and stoichiometric. A learned potential (PET-OMat) chose its cut and starting positions, from which r²SCAN+rVV10 relaxed it, with its middle held. A reconstruction may have been missed.", "The values leave out spin–orbit coupling.", "The remaining notes are on the crystal's structure and ground state.", "The gap in r²SCAN+rVV10 is typically 20 to 30% too narrow, by our tests."], "structure": {"cell": {"a": 6.685, "c": 7.156}, "sites": [["Tl", "2d", "1/3", "2/3", 0.3831], ["Sn", "1a", 0, 0, 0], ["As", "2d", "1/3", "2/3", 0.9253], ["S", "6g", 0.1203, 0.3346, 0.7679]], "relaxed_in": "r²SCAN+rVV10", "starting_structure": "a measured one from the Crystallography Open Database", "slab": {"atoms": 55, "thickness_A": 22.5, "surface_cell": {"a": 6.68, "b": 9.79, "gamma": 70.0}}}, "values": {"surface_energy_J_per_m2": 0.42, "ionisation_energy_eV": 5.88, "electron_affinity_eV": 4.62, "ionisation_energy_hse06_eV": 6.17, "electron_affinity_hse06_eV": 4.5, "gap_at_face_eV": 1.11, "filled_surface_states_above_valence_top_eV": 0.14, "tensile_surface_stress_averaged_over_directions_N_per_m": 0.6, "outer_atoms_move_out_from_slab_middle_A": {"S": 0.04}}, "ground_state": {"method": "r²SCAN+rVV10", "program": "dft", "energy_above_hull_meV_per_atom": 0, "magnetic_order": "none"}, "run_times": {"this_property": ["The learned potential PET-OMat, first guess at the structure, which DFT may not use (11 atoms): 10 s on 4 vCPUs (Intel Xeon).", "The learned potential PET-OMat, screening and relaxations of candidate slabs, 3 runs (at most 128 atoms): from 46 s (1 face) to 6.2 min (13 faces) on 16 vCPUs, summing to 8.0 min.", "r²SCAN+rVV10 relaxation in a fixed cell, 5 runs (cell with vacuum): from 31 s (22 atoms, 9 k-points, 4 steps) to 27 min (44 atoms, 6 k-points, 19 steps) on 16 vCPUs, summing to 43 min.", "r²SCAN+rVV10 single point, 5 runs: from 9 s (11 atoms, 36 k-points) to 49 s (22 atoms, 4 k-points, cell with vacuum) on 4 vCPUs, summing to 1.9 min.", "r²SCAN+rVV10 single point, 5 runs (cell with vacuum): from 16 s (33 atoms, 9 k-points) to 52 s (55 atoms, 9 k-points) on 16 vCPUs (AMD EPYC), summing to 2.7 min.", "r²SCAN+rVV10 single point with band energies, 2 runs (9 k-points, cell with vacuum): 25 s (33 atoms, bands at 8 k-points) and 1.8 min (55 atoms, bands at 17 k-points) on 16 vCPUs (AMD EPYC).", "r²SCAN+rVV10 single point with band energies, 2 runs (11 atoms, bands at 1 k-point): 11 s (4×4×4 k-mesh) and 16 s (3×3×3 k-mesh) on 4 vCPUs.", "HSE06 single point with band energies (11 atoms, 4×4×4 k-mesh, bands at 2 k-points): 1.8 min on 16 vCPUs (AMD EPYC).", "HSE06 single point, 2 runs (4 k-points, cell with vacuum): 45 s (22 atoms) and 6.7 min (33 atoms) on 16 vCPUs (AMD EPYC).", "Together these used 17 vCPU-hours.", "These runs were for 3 cuts of its faces together."]}}